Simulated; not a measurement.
{"material": "K(110) on TiN(001) (rock salt structure)", "family": "metal films on conducting carbides and nitrides", "design": {"metal": "K(110)", "substrate": "TiN(001)"}, "interface": "K(110) on TiN(001) (rock salt structure)", "metal_structure": "bcc", "model": "A clean film on a clean face, at 0 K. It is strained to a common cell with at least six of its atoms to a layer, and never to a smaller one or a multiple of that, even where the two lattices match, so it usually meets the face at many different sites. The work of adhesion is the work to part them, or twice the metal's surface energy if that is less. The contact angle follows from it by the Young–Dupré equation.", "method": "r²SCAN+rVV10 with PAW at 450 eV, in the DFT code. The learned potential PET-MAD searched for the face's reconstruction and the film's placing, and DFT relaxed the lowest that it found, with the ceramic's lower half held and the film's outer layers rigid. There is no dipole correction. Each material's crystal and surface energy, and an insulator's band edges, were calculated once beforehand, and aren't among this design's timed runs.", "check_against_measurements": {"summary": "The work of adhesion was compared with published wetting, mostly read at second hand (Samsonov 1980, Xiao 1996, Nicholas 1998, Frage 2002, and others). Nearly all is of liquid drops, whose works were divided by 0.78, the median ratio of the liquids' measured tensions to the calculated surface energies. Only six pairs on these crystals were scored, too few for a verdict. Changes between Ag, Cu, Co and Ni on TiN were 0.89 J/m² off, against 1.68 for predicting none. The one change of substrate was 2.7 J/m² off, against a single doubtful angle for Co on ZrN, so the least change is supported only for a change of metal. On TiN and TiC, Ag, Cu, Co and Sn came out 0.5 to 1.2 J/m² too high. Pairs that reacted in the laboratory or were disputed were left out, though some are allowed here, such as Co on TiC. The angle was not scored, and the height is unchecked. Those six are all on the rock salt structure. Two that were found later, Cu on Mo₂C and Ag on Ti₂SnC, were missed by 0.1 and 0.2 J/m². The second was calculated to wet fully, so its value is just twice silver's surface energy. The other structures are unchecked, as are films of Sb, Bi and compounds.", "properties": {"work of adhesion": {"bar": "missed, with an error in a change of 1.30 J/m² where at most 0.45 was allowed, on 4 independent changes where 8 were needed", "least_change_taken_as_resolved": "1.5 J/m²"}}}, "work_of_adhesion_J_per_m2": 0.26, "work_to_part_J_per_m2": 0.42, "work_to_part_before_sides_relax_J_per_m2": 0.44, "work_to_part_by_PET_MAD_J_per_m2": 0.23, "contact_angle_degrees": 0, "metal_surface_energy_J_per_m2": 0.13, "ceramic_surface_energy_mean_of_both_faces_J_per_m2": 1.86, "first_layer_above_highest_ceramic_atom_angstrom": 3.01, "first_layer_to_nearest_ceramic_atom": {"K–Ti": {"least_angstrom": 3.37, "mean_angstrom": 3.46}, "K–N": {"least_angstrom": 3.03, "mean_angstrom": 3.16}}, "area_angstrom2": 116.0, "film_principal_strains": [0.0432, -0.0672], "angle_as_laid_between_film_shortest_in_plane_bond_and_face_shortest_repeat_degrees": 6.3, "k_mesh": [3, 2, 1], "structure_relaxed_by_PET_MAD": {"cell_angstrom": [[2.988, 8.963, 0.0], [-11.951, 2.988, 0.0], [0.0, 0.0, 32.108]], "elements": ["Ti", "Ti", "Ti", "Ti", "Ti", "Ti", "Ti", "Ti", "Ti", "Ti", "Ti", "Ti", "Ti", "N", "N", "N", "N", "N", "N", "N", "N", "N", "N", "N", "N", "N", "Ti", "Ti", "Ti", "Ti", "Ti", "Ti", "Ti", "Ti", "Ti", "Ti", "Ti", "Ti", "Ti", "N", "N", "N", "N", "N", "N", "N", "N", "N", "N", "N", "N", "N", "Ti", "Ti", "Ti", "Ti", "Ti", "Ti", "Ti", "Ti", "Ti", "Ti", "Ti", "Ti", "Ti", "N", "N", "N", "N", "N", "N", "N", "N", "N", "N", "N", "N", "N", "Ti", "Ti", "Ti", "Ti", "Ti", "Ti", "Ti", "Ti", "Ti", "Ti", "Ti", "Ti", "Ti", "N", "N", "N", "N", "N", "N", "N", "N", "N", "N", "N", "N", "N", "K", "K", "K", "K", "K", "K", "K", "K", "K", "K", "K", "K", "K", "K", "K", "K", "K", "K", "K", "K", "K", "K", "K", "K"], "positions_angstrom": [[-7.469, 4.481, 5.66], [-7.469, 7.469, 5.66], [-7.469, 10.456, 5.66], [-4.482, 4.481, 5.66], [-4.482, 7.469, 5.66], [-4.482, 10.456, 5.66], [-1.494, 4.481, 5.66], [-1.494, 7.469, 5.66], [-4.482, 1.493, 5.66], [-10.457, 4.481, 5.66], [1.494, 4.481, 5.66], [1.494, 7.469, 5.66], [-1.494, 1.493, 5.66], [-8.963, 5.975, 5.5], [-8.963, 8.963, 5.5], [2.987, 8.963, 5.5], [-5.976, 5.975, 5.5], [-5.976, 8.963, 5.5], [-8.963, 2.987, 5.5], [-2.988, 5.975, 5.5], [-2.988, 8.963, 5.5], [-5.976, 2.987, 5.5], [-0.0, 2.987, 5.5], [-0.0, 5.975, 5.5], [-0.0, 8.963, 5.5], [-2.988, 2.987, 5.5], [-8.963, 2.988, 7.657], [-8.963, 5.975, 7.657], [-8.963, 8.963, 7.657], [-5.975, 2.988, 7.657], [-5.975, 5.975, 7.657], [-5.975, 8.963, 7.657], [-2.988, 2.988, 7.657], [-2.988, 5.975, 7.657], [-2.988, 8.963, 7.657], [0.0, 0.0, 7.657], [-0.0, 2.988, 7.657], [-0.0, 5.975, 7.657], [-0.0, 8.963, 7.657], [-7.469, 4.481, 7.657], [-7.469, 7.469, 7.657], [-7.469, 10.457, 7.657], [-4.482, 4.481, 7.657], [-4.482, 7.469, 7.657], [-4.482, 10.457, 7.657], [-1.494, 4.481, 7.657], [-1.494, 7.469, 7.657], [-4.482, 1.494, 7.657], [-10.457, 4.481, 7.657], [1.494, 4.481, 7.657], [1.494, 7.469, 7.657], [-1.494, 1.494, 7.657], [-7.47, 4.486, 9.746], [-7.468, 7.474, 9.752], [-7.468, 10.458, 9.759], [-4.481, 4.484, 9.752], [-4.48, 7.472, 9.754], [-4.481, 10.458, 9.754], [-1.495, 4.479, 9.744], [-1.492, 7.477, 9.753], [-4.481, 1.496, 9.759], [-10.458, 4.479, 9.753], [1.497, 4.489, 9.745], [1.495, 7.475, 9.758], [-1.494, 1.493, 9.758], [-8.962, 5.977, 9.773], [-8.96, 8.966, 9.79], [0.003, -0.0, 9.794], [-5.973, 5.977, 9.784], [-5.971, 8.963, 9.786], [-8.959, 2.988, 9.786], [-2.984, 5.976, 9.776], [-2.986, 8.964, 9.788], [-5.974, 2.989, 9.778], [0.004, 2.988, 9.774], [0.001, 5.976, 9.772], [0.002, 8.964, 9.794], [-2.986, 2.988, 9.789], [-8.955, 2.995, 11.766], [-8.97, 5.979, 11.742], [-8.963, 8.956, 11.775], [-5.98, 2.996, 11.75], [-5.978, 5.973, 11.765], [-5.969, 8.957, 11.765], [-2.986, 2.994, 11.773], [-2.976, 5.967, 11.747], [-2.988, 8.961, 11.772], [2.993, 8.963, 11.781], [0.01, 2.995, 11.744], [-0.006, 5.967, 11.741], [-0.0, 8.96, 11.783], [-7.472, 4.491, 11.984], [-7.472, 7.466, 11.982], [-7.458, 10.457, 12.016], [-4.478, 4.485, 11.982], [-4.474, 7.463, 12.002], [-4.477, 10.462, 11.991], [-1.488, 4.48, 11.965], [-1.489, 7.462, 11.982], [-4.489, 1.5, 12.009], [-10.455, 4.489, 11.98], [1.493, 4.485, 11.97], [1.486, 7.464, 12.004], [-1.482, 1.502, 12.008], [-6.88, 10.338, 15.062], [-5.293, 14.714, 15.161], [-9.729, 14.012, 15.049], [-14.227, 13.946, 15.025], [-11.343, 9.766, 15.064], [-12.949, 18.679, 15.061], [-6.188, 7.716, 19.019], [-4.682, 12.18, 18.983], [-9.176, 11.698, 19.016], [-13.649, 11.245, 18.948], [-7.673, 16.195, 18.936], [-12.142, 15.73, 18.899], [-7.511, 9.83, 22.859], [-6.017, 14.312, 22.859], [-10.498, 13.814, 22.859], [-14.98, 13.316, 22.859], [-11.992, 9.332, 22.859], [-13.486, 17.797, 22.859], [-6.017, 7.838, 26.608], [-4.523, 12.32, 26.608], [-9.004, 11.822, 26.608], [-13.486, 11.324, 26.608], [-7.511, 16.303, 26.608], [-11.992, 15.805, 26.608]]}, "structure_relaxed_by_DFT": {"cell_angstrom": [[2.988, 8.963, 0.0], [-11.951, 2.988, 0.0], [0.0, 0.0, 32.108]], "elements": ["Ti", "Ti", "Ti", "Ti", "Ti", "Ti", "Ti", "Ti", "Ti", "Ti", "Ti", "Ti", "Ti", "N", "N", "N", "N", "N", "N", "N", "N", "N", "N", "N", "N", "N", "Ti", "Ti", "Ti", "Ti", "Ti", "Ti", "Ti", "Ti", "Ti", "Ti", "Ti", "Ti", "Ti", "N", "N", "N", "N", "N", "N", "N", "N", "N", "N", "N", "N", "N", "Ti", "Ti", "Ti", "Ti", "Ti", "Ti", "Ti", "Ti", "Ti", "Ti", "Ti", "Ti", "Ti", "N", "N", "N", "N", "N", "N", "N", "N", "N", "N", "N", "N", "N", "Ti", "Ti", "Ti", "Ti", "Ti", "Ti", "Ti", "Ti", "Ti", "Ti", "Ti", "Ti", "Ti", "N", "N", "N", "N", "N", "N", "N", "N", "N", "N", "N", "N", "N", "K", "K", "K", "K", "K", "K", "K", "K", "K", "K", "K", "K", "K", "K", "K", "K", "K", "K", "K", "K", "K", "K", "K", "K"], "positions_angstrom": [[-7.469, 4.481, 5.66], [-7.469, 7.469, 5.66], [-7.469, 10.456, 5.66], [-4.482, 4.481, 5.66], [-4.482, 7.469, 5.66], [-4.482, 10.456, 5.66], [-1.494, 4.481, 5.66], [-1.494, 7.469, 5.66], [-4.482, 1.493, 5.66], [-10.457, 4.481, 5.66], [1.494, 4.481, 5.66], [1.494, 7.469, 5.66], [-1.494, 1.493, 5.66], [-8.963, 5.975, 5.5], [-8.963, 8.963, 5.5], [2.987, 8.963, 5.5], [-5.976, 5.975, 5.5], [-5.976, 8.963, 5.5], [-8.963, 2.987, 5.5], [-2.988, 5.975, 5.5], [-2.988, 8.963, 5.5], [-5.976, 2.987, 5.5], [-0.0, 2.987, 5.5], [-0.0, 5.975, 5.5], [-0.0, 8.963, 5.5], [-2.988, 2.987, 5.5], [-8.963, 2.988, 7.657], [-8.963, 5.975, 7.657], [-8.963, 8.963, 7.657], [-5.975, 2.988, 7.657], [-5.975, 5.975, 7.657], [-5.975, 8.963, 7.657], [-2.988, 2.988, 7.657], [-2.988, 5.975, 7.657], [-2.988, 8.963, 7.657], [0.0, 0.0, 7.657], [0.0, 2.988, 7.657], [0.0, 5.975, 7.657], [0.0, 8.963, 7.657], [-7.469, 4.481, 7.657], [-7.469, 7.469, 7.657], [-7.469, 10.457, 7.657], [-4.482, 4.481, 7.657], [-4.482, 7.469, 7.657], [-4.482, 10.457, 7.657], [-1.494, 4.481, 7.657], [-1.494, 7.469, 7.657], [-4.482, 1.494, 7.657], [-10.457, 4.481, 7.657], [1.494, 4.481, 7.657], [1.494, 7.469, 7.657], [-1.494, 1.494, 7.657], [-7.47, 4.484, 9.752], [-7.463, 7.476, 9.756], [-7.47, 10.455, 9.778], [-4.483, 4.48, 9.752], [-4.481, 7.468, 9.764], [-4.483, 10.454, 9.758], [-1.498, 4.474, 9.74], [-1.49, 7.479, 9.752], [-4.48, 1.495, 9.772], [-10.463, 4.47, 9.749], [1.499, 4.49, 9.739], [1.498, 7.478, 9.773], [-1.497, 1.487, 9.775], [-8.964, 5.977, 9.773], [-8.962, 8.966, 9.798], [-0.0, -0.001, 9.806], [-5.975, 5.976, 9.789], [-5.973, 8.963, 9.797], [-8.963, 2.987, 9.794], [-2.986, 5.975, 9.778], [-2.988, 8.964, 9.796], [-5.978, 2.988, 9.788], [0.001, 2.986, 9.778], [-0.0, 5.977, 9.777], [-0.0, 8.965, 9.806], [-2.989, 2.986, 9.794], [-8.957, 2.998, 11.785], [-8.976, 5.981, 11.743], [-8.965, 8.952, 11.795], [-5.986, 2.999, 11.771], [-5.978, 5.972, 11.779], [-5.966, 8.953, 11.791], [-2.991, 2.998, 11.788], [-2.972, 5.965, 11.754], [-2.989, 8.958, 11.79], [2.99, 8.964, 11.812], [0.012, 2.999, 11.753], [-0.008, 5.964, 11.75], [-0.005, 8.965, 11.81], [-7.477, 4.493, 11.943], [-7.475, 7.461, 11.937], [-7.459, 10.453, 11.97], [-4.479, 4.486, 11.93], [-4.473, 7.456, 11.957], [-4.48, 10.459, 11.942], [-1.49, 4.479, 11.916], [-1.492, 7.459, 11.937], [-4.493, 1.502, 11.964], [-10.456, 4.491, 11.931], [1.491, 4.481, 11.915], [1.483, 7.459, 11.964], [-1.486, 1.506, 11.966], [-6.964, 10.337, 14.962], [-5.204, 14.611, 15.008], [-9.905, 14.126, 14.97], [-14.163, 13.794, 14.975], [-11.269, 9.846, 14.995], [-12.93, 18.598, 14.955], [-6.185, 7.758, 18.906], [-4.662, 12.201, 18.888], [-9.156, 11.735, 18.91], [-13.609, 11.283, 18.891], [-7.648, 16.196, 18.858], [-12.129, 15.795, 18.832], [-7.508, 9.834, 22.772], [-6.014, 14.316, 22.772], [-10.496, 13.818, 22.772], [-14.977, 13.32, 22.772], [-11.99, 9.336, 22.772], [-13.483, 17.801, 22.772], [-6.014, 7.843, 26.521], [-4.52, 12.324, 26.521], [-9.002, 11.826, 26.521], [-13.483, 11.328, 26.521], [-7.508, 16.308, 26.521], [-11.99, 15.81, 26.521]]}, "work_of_adhesion_is_capped": "The calculated work to part is larger than the metal's own work of cohesion, so the work of adhesion is the latter. The work to part is the interface's, and a margin of under about 0.1 J/m² doesn't settle which would break first.", "run_times": ["search of a film's placings with PET-MAD (128 atoms): 70 s on 16 vCPUs (Intel Xeon).", "r²SCAN+rVV10 relaxation of a slab, 5 runs (24 to 128 atoms): 22 to 280 s each on 16 vCPUs (AMD EPYC, Intel Xeon)."]}